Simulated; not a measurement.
{"material": "amorphous Y₀.₉Si₀.₁O₁.₅₅ on GaN", "family": "amorphous insulators on GaN and silicon carbide", "design": {"channel": "GaN", "host": "Y", "guest": "Si", "share": 0.1, "nitrogen": 0}, "what": "one periodic stack of amorphous Y₀.₉Si₀.₁O₁.₅₅ and GaN(0001), with two interfaces", "formula": "Ga120Y36H18N120O71Si4", "method": "Quenched from the melt with the learned potential PET-MAD, and partly relaxed in r²SCAN with the channel's inner planes held. The barriers use this stack's line-up, HSE06 edges for the channel, and dielectric-dependent PBE0 edges for the vibrating glass. The channel is two mirrored halves, whose backs are capped with hydrogen and face each other across a gap.", "check_against_measurements": {"summary": "Barriers for holes were compared with 18 photoemission values from three groups, mostly of simple oxides on GaN. A change of insulator within one group's values was 0.63 eV off, against 1.03 eV for predicting no change, but among the metal oxides alone it was hardly better than predicting no change. Barriers for electrons failed the same check (1.6 eV off, no better than no change), and oxynitrides, the interface's own dipole and the other properties are unchecked.", "properties": {"barrier for holes": {"bar": "missed, with an error in a change of 0.63 eV, where 0.5 was allowed and predicting no change gives 1.03", "least_change_taken_as_resolved": "0.65 eV"}}, "failed": {"barrier for electrons": "an error in a change of 1.63 eV, against a bar of 0.50 and 1.60 for predicting no change"}}, "known_limit": "Against 12 measured cases on GaN and SiC, ten of this method's conduction edges were within about 0.8 eV, as often high as low. MgO's was about 3 eV too low, and that of an oxide of Al and Ti 1.5 eV too high. So a change in the barrier for electrons between insulators was no better than predicting none.", "caveats": ["By our own rule, a cell is partly crystallised if its cations' strongest Bragg peak is over half a perfect crystal's. Glassy ones have 0.15 to 0.4 of it, and some lie between.", "The hybrid's gaps of these glasses can miss those of real films by about 2 eV either way. Silica's is 9.9 eV against a measured 8.9 (Afanas'ev and Stesmans, 2000), and MgO's barriers on GaN are 2.3 eV for holes and 0.1 for electrons, against a measured 1.2 and 2.8 (Supardan and colleagues, 2019)."], "quench_ps": 13.8, "partly_crystallised": false, "strongest_bragg_peak_of_the_cations": 0.497, "barriers_ev": {"electrons": 1.84, "holes": 1.028}, "r2scan_gap_at_one_k_point_ev": 2.414, "largest_force_left_ev_angstrom": 0.778, "structure_from_learned_potential": {"lattice_angstrom": [[9.567, 5.524, 0.0], [-9.567, 5.524, 0.0], [0.0, 0.0, 45.649]], "sites_fractional": [["Ga", 0.002, 0.5033, 0.6067], ["Ga", 0.173, 0.8386, 0.6145], ["Ga", 0.0042, 0.0018, 0.6169], ["Ga", 0.1682, 0.3331, 0.6116], ["Ga", 0.3337, 0.6654, 0.6132], ["Ga", 0.3385, 0.1674, 0.6133], ["Ga", 0.4989, 0.5029, 0.6132], ["Ga", 0.6707, 0.8407, 0.6179], ["Ga", 0.4999, 0.003, 0.6152], ["Ga", 0.6681, 0.3317, 0.6164], ["Ga", 0.8334, 0.6699, 0.6166], ["Ga", 0.8346, 0.168, 0.6167], ["N", 0.1698, 0.6682, 0.5996], ["N", 0.3366, 0.0016, 0.599], ["N", 0.1682, 0.166, 0.6003], ["N", 0.3339, 0.501, 0.5988], ["N", 0.5006, 0.834, 0.6016], ["N", 0.5067, 0.3396, 0.6006], ["N", 0.6675, 0.6716, 0.6019], ["N", 0.838, 0.0037, 0.6018], ["N", 0.6699, 0.1684, 0.6012], ["N", 0.8333, 0.5019, 0.6012], ["N", 0.0006, 0.8341, 0.6014], ["N", 0.0005, 0.3345, 0.6001], ["Ga", 0.1689, 0.6688, 0.5565], ["Ga", 0.3342, 0.0002, 0.5572], ["Ga", 0.1664, 0.165, 0.5577], ["Ga", 0.334, 0.5004, 0.5567], ["Ga", 0.5013, 0.8343, 0.5584], ["Ga", 0.501, 0.3341, 0.5578], ["Ga", 0.6671, 0.6684, 0.5586], ["Ga", 0.834, 0.0, 0.5588], ["Ga", 0.6671, 0.1668, 0.5584], ["Ga", 0.8308, 0.5002, 0.5574], ["Ga", 0.9999, 0.8338, 0.5585], ["Ga", 0.9992, 0.3313, 0.5568], ["N", 0.0, 0.5, 0.5437], ["N", 0.1667, 0.8333, 0.5437], ["N", 0.0, 0.0, 0.5437], ["N", 0.1667, 0.3333, 0.5437], ["N", 0.3333, 0.6667, 0.5437], ["N", 0.3333, 0.1667, 0.5437], ["N", 0.5, 0.5, 0.5437], ["N", 0.6667, 0.8333, 0.5437], ["N", 0.5, 0.0, 0.5437], ["N", 0.6667, 0.3333, 0.5437], ["N", 0.8333, 0.6667, 0.5437], ["N", 0.8333, 0.1667, 0.5437], ["Ga", 0.0, 0.5, 0.5008], ["Ga", 0.1667, 0.8333, 0.5008], ["Ga", 0.0, 0.0, 0.5008], ["Ga", 0.1667, 0.3333, 0.5008], ["Ga", 0.3333, 0.6667, 0.5008], ["Ga", 0.3333, 0.1667, 0.5008], ["Ga", 0.5, 0.5, 0.5008], ["Ga", 0.6667, 0.8333, 0.5008], ["Ga", 0.5, 0.0, 0.5008], ["Ga", 0.6667, 0.3333, 0.5008], ["Ga", 0.8333, 0.6667, 0.5008], ["Ga", 0.8333, 0.1667, 0.5008], ["N", 0.1667, 0.6667, 0.4868], ["N", 0.3333, 1.0, 0.4868], ["N", 0.1667, 0.1667, 0.4868], ["N", 0.3333, 0.5, 0.4868], ["N", 0.5, 0.8333, 0.4868], ["N", 0.5, 0.3333, 0.4868], ["N", 0.6667, 0.6667, 0.4868], ["N", 0.8333, 1.0, 0.4868], ["N", 0.6667, 0.1667, 0.4868], ["N", 0.8333, 0.5, 0.4868], ["N", 0.0, 0.8333, 0.4868], ["N", 1.0, 0.3333, 0.4868], ["Ga", 0.1667, 0.6667, 0.444], ["Ga", 0.3333, 1.0, 0.444], ["Ga", 0.1667, 0.1667, 0.444], ["Ga", 0.3333, 0.5, 0.444], ["Ga", 0.5, 0.8333, 0.444], ["Ga", 0.5, 0.3333, 0.444], ["Ga", 0.6667, 0.6667, 0.444], ["Ga", 0.8333, 1.0, 0.444], ["Ga", 0.6667, 0.1667, 0.444], ["Ga", 0.8333, 0.5, 0.444], ["Ga", 0.0, 0.8333, 0.444], ["Ga", 1.0, 0.3333, 0.444], ["N", 0.0, 0.5, 0.4299], ["N", 0.1667, 0.8333, 0.4299], ["N", 0.0, 0.0, 0.4299], ["N", 0.1667, 0.3333, 0.4299], ["N", 0.3333, 0.6667, 0.4299], ["N", 0.3333, 0.1667, 0.4299], ["N", 0.5, 0.5, 0.4299], ["N", 0.6667, 0.8333, 0.4299], ["N", 0.5, 0.0, 0.4299], ["N", 0.6667, 0.3333, 0.4299], ["N", 0.8333, 0.6667, 0.4299], ["N", 0.8333, 0.1667, 0.4299], ["Ga", 0.0, 0.5, 0.3871], ["Ga", 0.1667, 0.8333, 0.3871], ["Ga", 0.0, 0.0, 0.3871], ["Ga", 0.1667, 0.3333, 0.3871], ["Ga", 0.3333, 0.6667, 0.3871], ["Ga", 0.3333, 0.1667, 0.3871], ["Ga", 0.5, 0.5, 0.3871], ["Ga", 0.6667, 0.8333, 0.3871], ["Ga", 0.5, 0.0, 0.3871], ["Ga", 0.6667, 0.3333, 0.3871], ["Ga", 0.8333, 0.6667, 0.3871], ["Ga", 0.8333, 0.1667, 0.3871], ["N", 0.1667, 0.6667, 0.373], ["N", 0.3333, 1.0, 0.373], ["N", 0.1667, 0.1667, 0.373], ["N", 0.3333, 0.5, 0.373], ["N", 0.5, 0.8333, 0.373], ["N", 0.5, 0.3333, 0.373], ["N", 0.6667, 0.6667, 0.373], ["N", 0.8333, 1.0, 0.373], ["N", 0.6667, 0.1667, 0.373], ["N", 0.8333, 0.5, 0.373], ["N", 0.0, 0.8333, 0.373], ["N", 1.0, 0.3333, 0.373], ["H", 0.3333, 1.0, 0.3507], ["H", 0.1667, 0.1667, 0.3507], ["H", 0.3333, 0.5, 0.3507], ["H", 0.5, 0.8333, 0.3507], ["H", 0.6667, 0.6667, 0.3507], ["H", 0.6667, 0.1667, 0.3507], ["H", 0.8333, 0.5, 0.3507], ["H", 0.0, 0.8333, 0.3507], ["H", 1.0, 0.3333, 0.3507], ["Ga", 0.0053, 0.4974, 0.0036], ["Ga", 0.1693, 0.8307, 0.9997], ["Ga", 0.9986, 0.9933, 0.9985], ["Ga", 0.1684, 0.3319, 0.001], ["Ga", 0.3364, 0.6728, 0.9993], ["Ga", 0.3377, 0.1613, 0.0001], ["Ga", 0.4973, 0.493, 0.9975], ["Ga", 0.6645, 0.8259, 0.9989], ["Ga", 0.5101, 0.0007, 0.9996], ["Ga", 0.6705, 0.3309, 1.0], ["Ga", 0.8374, 0.6626, 0.9994], ["Ga", 0.835, 0.1627, 0.0038], ["N", 0.1686, 0.6656, 0.015], ["N", 0.3379, 0.9963, 0.014], ["N", 0.1673, 0.1637, 0.0124], ["N", 0.334, 0.4998, 0.0125], ["N", 0.5046, 0.8319, 0.0146], ["N", 0.5019, 0.3313, 0.0136], ["N", 0.6665, 0.6587, 0.0126], ["N", 0.8328, 0.9927, 0.0139], ["N", 0.6718, 0.1681, 0.0153], ["N", 0.8371, 0.498, 0.0144], ["N", 0.0012, 0.8306, 0.0137], ["N", 0.0044, 0.3297, 0.016], ["Ga", 0.1678, 0.6676, 0.0573], ["Ga", 0.3342, 0.9993, 0.0566], ["Ga", 0.1666, 0.1658, 0.0564], ["Ga", 0.3341, 0.5008, 0.0562], ["Ga", 0.501, 0.8335, 0.0568], ["Ga", 0.5004, 0.3336, 0.0564], ["Ga", 0.6665, 0.6654, 0.056], ["Ga", 0.833, 0.9977, 0.0568], ["Ga", 0.6664, 0.1668, 0.0575], ["Ga", 0.8332, 0.4999, 0.0571], ["Ga", 0.0002, 0.8329, 0.0565], ["Ga", 0.0009, 0.333, 0.0582], ["N", 0.0, 0.5, 0.0709], ["N", 0.1667, 0.8333, 0.0709], ["N", 0.0, 0.0, 0.0709], ["N", 0.1667, 0.3333, 0.0709], ["N", 0.3333, 0.6667, 0.0709], ["N", 0.3333, 0.1667, 0.0709], ["N", 0.5, 0.5, 0.0709], ["N", 0.6667, 0.8333, 0.0709], ["N", 0.5, 0.0, 0.0709], ["N", 0.6667, 0.3333, 0.0709], ["N", 0.8333, 0.6667, 0.0709], ["N", 0.8333, 0.1667, 0.0709], ["Ga", 0.0, 0.5, 0.1138], ["Ga", 0.1667, 0.8333, 0.1138], ["Ga", 0.0, 0.0, 0.1138], ["Ga", 0.1667, 0.3333, 0.1138], ["Ga", 0.3333, 0.6667, 0.1138], ["Ga", 0.3333, 0.1667, 0.1138], ["Ga", 0.5, 0.5, 0.1138], ["Ga", 0.6667, 0.8333, 0.1138], ["Ga", 0.5, 0.0, 0.1138], ["Ga", 0.6667, 0.3333, 0.1138], ["Ga", 0.8333, 0.6667, 0.1138], ["Ga", 0.8333, 0.1667, 0.1138], ["N", 0.1667, 0.6667, 0.1278], ["N", 0.3333, 1.0, 0.1278], ["N", 0.1667, 0.1667, 0.1278], ["N", 0.3333, 0.5, 0.1278], ["N", 0.5, 0.8333, 0.1278], ["N", 0.5, 0.3333, 0.1278], ["N", 0.6667, 0.6667, 0.1278], ["N", 0.8333, 1.0, 0.1278], ["N", 0.6667, 0.1667, 0.1278], ["N", 0.8333, 0.5, 0.1278], ["N", 0.0, 0.8333, 0.1278], ["N", 1.0, 0.3333, 0.1278], ["Ga", 0.1667, 0.6667, 0.1707], ["Ga", 0.3333, 1.0, 0.1707], ["Ga", 0.1667, 0.1667, 0.1707], ["Ga", 0.3333, 0.5, 0.1707], ["Ga", 0.5, 0.8333, 0.1707], ["Ga", 0.5, 0.3333, 0.1707], ["Ga", 0.6667, 0.6667, 0.1707], ["Ga", 0.8333, 1.0, 0.1707], ["Ga", 0.6667, 0.1667, 0.1707], ["Ga", 0.8333, 0.5, 0.1707], ["Ga", 0.0, 0.8333, 0.1707], ["Ga", 1.0, 0.3333, 0.1707], ["N", 0.0, 0.5, 0.1847], ["N", 0.1667, 0.8333, 0.1847], ["N", 0.0, 0.0, 0.1847], ["N", 0.1667, 0.3333, 0.1847], ["N", 0.3333, 0.6667, 0.1847], ["N", 0.3333, 0.1667, 0.1847], ["N", 0.5, 0.5, 0.1847], ["N", 0.6667, 0.8333, 0.1847], ["N", 0.5, 0.0, 0.1847], ["N", 0.6667, 0.3333, 0.1847], ["N", 0.8333, 0.6667, 0.1847], ["N", 0.8333, 0.1667, 0.1847], ["Ga", 0.0, 0.5, 0.2276], ["Ga", 0.1667, 0.8333, 0.2276], ["Ga", 0.0, 0.0, 0.2276], ["Ga", 0.1667, 0.3333, 0.2276], ["Ga", 0.3333, 0.6667, 0.2276], ["Ga", 0.3333, 0.1667, 0.2276], ["Ga", 0.5, 0.5, 0.2276], ["Ga", 0.6667, 0.8333, 0.2276], ["Ga", 0.5, 0.0, 0.2276], ["Ga", 0.6667, 0.3333, 0.2276], ["Ga", 0.8333, 0.6667, 0.2276], ["Ga", 0.8333, 0.1667, 0.2276], ["N", 0.1667, 0.6667, 0.2416], ["N", 0.3333, 1.0, 0.2416], ["N", 0.1667, 0.1667, 0.2416], ["N", 0.3333, 0.5, 0.2416], ["N", 0.5, 0.8333, 0.2416], ["N", 0.5, 0.3333, 0.2416], ["N", 0.6667, 0.6667, 0.2416], ["N", 0.8333, 1.0, 0.2416], ["N", 0.6667, 0.1667, 0.2416], ["N", 0.8333, 0.5, 0.2416], ["N", 0.0, 0.8333, 0.2416], ["N", 1.0, 0.3333, 0.2416], ["H", 0.3333, 1.0, 0.2639], ["H", 0.1667, 0.1667, 0.2639], ["H", 0.3333, 0.5, 0.2639], ["H", 0.5, 0.8333, 0.2639], ["H", 0.6667, 0.6667, 0.2639], ["H", 0.6667, 0.1667, 0.2639], ["H", 0.8333, 0.5, 0.2639], ["H", 0.0, 0.8333, 0.2639], ["H", 1.0, 0.3333, 0.2639], ["O", 0.5419, 0.11, 0.8397], ["O", 0.8846, 0.6432, 0.7883], ["Y", 0.6665, 0.6414, 0.9326], ["O", 0.5003, 0.006, 0.655], ["Y", 0.8634, 0.4816, 0.9329], ["O", 0.8773, 0.1765, 0.9638], ["Y", 0.8582, 0.3472, 0.6866], ["Y", 0.7999, 0.5011, 0.7531], ["Y", 0.9125, 0.3483, 0.8156], ["O", 0.0126, 0.5748, 0.6867], ["O", 0.2471, 0.2491, 0.7585], ["Si", 0.0997, 0.6361, 0.7179], ["O", 0.1908, 0.3523, 0.6518], ["O", 0.0174, 0.0072, 0.6578], ["O", 0.0665, 0.3245, 0.7882], ["Y", 0.6813, 0.1429, 0.7466], ["Y", 0.0965, 0.9898, 0.741], ["O", 0.2444, 0.3945, 0.8357], ["O", 0.3874, 0.2492, 0.8321], ["Y", 0.4434, 0.9091, 0.8169], ["O", 0.9972, 0.1063, 0.9045], ["Y", 0.3187, 0.0785, 0.8667], ["O", 0.0257, 0.4955, 0.7389], ["O", 0.7731, 0.3796, 0.8483], ["O", 0.8887, 0.1995, 0.8494], ["O", 0.3557, 0.5601, 0.7639], ["Y", 0.0183, 0.8222, 0.9286], ["O", 0.2688, 0.713, 0.7146], ["O", 0.6949, 0.3227, 0.7173], ["O", 0.1081, 0.101, 0.85], ["Y", 0.1911, 0.6697, 0.8713], ["O", 0.2492, 0.8751, 0.8446], ["O", 0.0594, 0.1403, 0.7148], ["O", 0.2031, 0.9829, 0.9081], ["Y", 0.5498, 0.7891, 0.874], ["O", 0.1951, 0.4871, 0.8917], ["O", 0.387, 0.7078, 0.8397], ["O", 0.8646, 0.1949, 0.6562], ["O", 0.9198, 0.3155, 0.9161], ["Si", 0.7117, 0.7546, 0.7301], ["O", 0.8205, 0.6597, 0.6567], ["O", 0.2766, 0.7644, 0.7865], ["O", 0.3707, 0.7741, 0.9012], ["O", 0.6832, 0.594, 0.7232], ["O", 0.5648, 0.9692, 0.777], ["Y", 0.3317, 0.5579, 0.9291], ["Y", 0.8066, 0.9964, 0.9324], ["O", 0.3601, 0.1754, 0.6522], ["Y", 0.4233, 0.4359, 0.8618], ["O", 0.7526, 0.3101, 0.7821], ["Y", 0.4627, 0.1276, 0.6887], ["Y", 0.4761, 0.832, 0.6803], ["O", 0.3422, 0.1599, 0.9599], ["O", 0.8264, 0.806, 0.9034], ["O", 0.1472, 0.3352, 0.9536], ["Y", 0.2472, 0.5534, 0.8046], ["Y", 0.6328, 0.4824, 0.6804], ["O", 0.863, 0.1965, 0.7194], ["Y", 0.5981, 0.3255, 0.8157], ["Si", 0.3192, 0.4909, 0.6673], ["O", 0.5956, 0.4485, 0.7772], ["Y", 0.0242, 0.8043, 0.6797], ["O", 0.3386, 0.7005, 0.9602], ["Y", 0.4299, 0.7842, 0.75], ["Y", 0.1915, 0.1992, 0.8068], ["O", 0.8494, 0.6516, 0.9581], ["Y", 0.368, 0.9142, 0.9345], ["Y", 0.8197, 0.5824, 0.8662], ["O", 0.2319, 0.022, 0.7046], ["O", 0.5455, 0.0167, 0.9608], ["Y", 0.1779, 0.1528, 0.9318], ["O", 0.3279, 0.6338, 0.6547], ["O", 0.2888, 0.4469, 0.7015], ["O", 0.6823, 0.3378, 0.657], ["O", 0.8659, 0.8644, 0.7165], ["O", 0.4776, 0.482, 0.9564], ["O", 0.6843, 0.3434, 0.96], ["Y", 0.6969, 0.1766, 0.8748], ["O", 0.9991, 0.6437, 0.8987], ["O", 0.6988, 0.772, 0.7646], ["Y", 0.8611, 0.0308, 0.6861], ["O", 0.6996, 0.8381, 0.8376], ["O", 0.5084, 0.6045, 0.898], ["O", 0.5184, 0.9907, 0.7161], ["O", 0.1689, 0.8273, 0.9598], ["Y", 0.2259, 0.2012, 0.6831], ["Y", 0.7288, 0.6969, 0.8064], ["O", 0.0446, 0.7446, 0.7281], ["O", 0.6985, 0.9901, 0.8922], ["O", 0.0088, 0.4619, 0.9632], ["O", 0.1838, 0.8275, 0.653], ["O", 0.1182, 0.9802, 0.7882], ["O", 0.6259, 0.5234, 0.8395], ["O", 0.5848, 0.7696, 0.715], ["O", 0.6735, 0.8707, 0.6575], ["O", 0.4689, 0.5042, 0.6551], ["O", 0.9176, 0.7746, 0.8405], ["Si", 0.9911, 0.32, 0.9477], ["O", 0.6904, 0.4727, 0.9063], ["Y", 0.8953, 0.946, 0.8627], ["Y", 0.0872, 0.784, 0.8076], ["Y", 0.0811, 0.2789, 0.873], ["O", 0.6744, 0.812, 0.9587], ["O", 0.4471, 0.3182, 0.704], ["O", 0.5011, 0.1282, 0.9007], ["Y", 0.4428, 0.4321, 0.7449], ["Y", 0.512, 0.2876, 0.9299], ["Y", 0.0997, 0.3299, 0.7407], ["O", 0.0712, 0.5624, 0.8292], ["O", 0.9968, 0.9854, 0.9577], ["O", 0.3372, 0.2836, 0.8978]]}, "structure_after_r2scan": {"lattice_angstrom": [[9.567, 5.524, 0.0], [-9.567, 5.524, 0.0], [0.0, 0.0, 45.649]], "sites_fractional": [["Ga", 0.0012, 0.5059, 0.6082], ["Ga", 0.1729, 0.8444, 0.6161], ["Ga", 0.0004, 0.0039, 0.617], ["Ga", 0.1655, 0.3334, 0.6125], ["Ga", 0.3333, 0.6664, 0.6134], ["Ga", 0.3348, 0.1705, 0.6144], ["Ga", 0.4976, 0.5033, 0.6137], ["Ga", 0.6679, 0.8403, 0.6174], ["Ga", 0.4985, 0.0024, 0.6147], ["Ga", 0.6673, 0.3322, 0.6157], ["Ga", 0.8252, 0.6645, 0.6167], ["Ga", 0.8333, 0.1702, 0.6166], ["N", 0.1692, 0.673, 0.6012], ["N", 0.3357, 0.0058, 0.5994], ["N", 0.1652, 0.1673, 0.6004], ["N", 0.3314, 0.5009, 0.5992], ["N", 0.4988, 0.8338, 0.6011], ["N", 0.5044, 0.3398, 0.6008], ["N", 0.6635, 0.6716, 0.6014], ["N", 0.8347, 0.0046, 0.6017], ["N", 0.6677, 0.1677, 0.6009], ["N", 0.8324, 0.5018, 0.6006], ["N", 0.997, 0.8334, 0.6025], ["N", 1.0, 0.3372, 0.6003], ["Ga", 0.1687, 0.6696, 0.5573], ["Ga", 0.334, 0.001, 0.5576], ["Ga", 0.1661, 0.1654, 0.5579], ["Ga", 0.3337, 0.5002, 0.557], ["Ga", 0.5011, 0.8342, 0.5583], ["Ga", 0.5006, 0.334, 0.5581], ["Ga", 0.6665, 0.6682, 0.5585], ["Ga", 0.8337, 0.0003, 0.5589], ["Ga", 0.6668, 0.1666, 0.5583], ["Ga", 0.8312, 0.5003, 0.5574], ["Ga", 0.9993, 0.8337, 0.5592], ["Ga", 0.9993, 0.3319, 0.5571], ["N", 0.0, 0.5, 0.5437], ["N", 0.1667, 0.8333, 0.5437], ["N", 0.0, 0.0, 0.5437], ["N", 0.1667, 0.3333, 0.5437], ["N", 0.3333, 0.6667, 0.5437], ["N", 0.3333, 0.1667, 0.5437], ["N", 0.5, 0.5, 0.5437], ["N", 0.6667, 0.8333, 0.5437], ["N", 0.5, 0.0, 0.5437], ["N", 0.6667, 0.3333, 0.5437], ["N", 0.8333, 0.6667, 0.5437], ["N", 0.8333, 0.1667, 0.5437], ["Ga", 0.0, 0.5, 0.5008], ["Ga", 0.1667, 0.8333, 0.5008], ["Ga", 0.0, 0.0, 0.5008], ["Ga", 0.1667, 0.3333, 0.5008], ["Ga", 0.3333, 0.6667, 0.5008], ["Ga", 0.3333, 0.1667, 0.5008], ["Ga", 0.5, 0.5, 0.5008], ["Ga", 0.6667, 0.8333, 0.5008], ["Ga", 0.5, 0.0, 0.5008], ["Ga", 0.6667, 0.3333, 0.5008], ["Ga", 0.8333, 0.6667, 0.5008], ["Ga", 0.8333, 0.1667, 0.5008], ["N", 0.1667, 0.6667, 0.4868], ["N", 0.3333, 1.0, 0.4868], ["N", 0.1667, 0.1667, 0.4868], ["N", 0.3333, 0.5, 0.4868], ["N", 0.5, 0.8333, 0.4868], ["N", 0.5, 0.3333, 0.4868], ["N", 0.6667, 0.6667, 0.4868], ["N", 0.8333, 1.0, 0.4868], ["N", 0.6667, 0.1667, 0.4868], ["N", 0.8333, 0.5, 0.4868], ["N", 0.0, 0.8333, 0.4868], ["N", 1.0, 0.3333, 0.4868], ["Ga", 0.1667, 0.6667, 0.444], ["Ga", 0.3333, 1.0, 0.444], ["Ga", 0.1667, 0.1667, 0.444], ["Ga", 0.3333, 0.5, 0.444], ["Ga", 0.5, 0.8333, 0.444], ["Ga", 0.5, 0.3333, 0.444], ["Ga", 0.6667, 0.6667, 0.444], ["Ga", 0.8333, 1.0, 0.444], ["Ga", 0.6667, 0.1667, 0.444], ["Ga", 0.8333, 0.5, 0.444], ["Ga", 0.0, 0.8333, 0.444], ["Ga", 1.0, 0.3333, 0.444], ["N", 0.0, 0.5, 0.4299], ["N", 0.1667, 0.8333, 0.4299], ["N", 0.0, 0.0, 0.4299], ["N", 0.1667, 0.3333, 0.4299], ["N", 0.3333, 0.6667, 0.4299], ["N", 0.3333, 0.1667, 0.4299], ["N", 0.5, 0.5, 0.4299], ["N", 0.6667, 0.8333, 0.4299], ["N", 0.5, 0.0, 0.4299], ["N", 0.6667, 0.3333, 0.4299], ["N", 0.8333, 0.6667, 0.4299], ["N", 0.8333, 0.1667, 0.4299], ["Ga", 0.0, 0.5, 0.3871], ["Ga", 0.1667, 0.8333, 0.3871], ["Ga", 0.0, 0.0, 0.3871], ["Ga", 0.1667, 0.3333, 0.3871], ["Ga", 0.3333, 0.6667, 0.3871], ["Ga", 0.3333, 0.1667, 0.3871], ["Ga", 0.5, 0.5, 0.3871], ["Ga", 0.6667, 0.8333, 0.3871], ["Ga", 0.5, 0.0, 0.3871], ["Ga", 0.6667, 0.3333, 0.3871], ["Ga", 0.8333, 0.6667, 0.3871], ["Ga", 0.8333, 0.1667, 0.3871], ["N", 0.1667, 0.6667, 0.373], ["N", 0.3333, 1.0, 0.373], ["N", 0.1667, 0.1667, 0.373], ["N", 0.3333, 0.5, 0.373], ["N", 0.5, 0.8333, 0.373], ["N", 0.5, 0.3333, 0.373], ["N", 0.6667, 0.6667, 0.373], ["N", 0.8333, 1.0, 0.373], ["N", 0.6667, 0.1667, 0.373], ["N", 0.8333, 0.5, 0.373], ["N", 0.0, 0.8333, 0.373], ["N", 1.0, 0.3333, 0.373], ["H", 0.3333, 1.0, 0.3507], ["H", 0.1667, 0.1667, 0.3507], ["H", 0.3333, 0.5, 0.3507], ["H", 0.5, 0.8333, 0.3507], ["H", 0.6667, 0.6667, 0.3507], ["H", 0.6667, 0.1667, 0.3507], ["H", 0.8333, 0.5, 0.3507], ["H", 0.0, 0.8333, 0.3507], ["H", 1.0, 0.3333, 0.3507], ["Ga", 0.0048, 0.5003, 0.0037], ["Ga", 0.1683, 0.833, 0.9995], ["Ga", 0.9986, 0.9969, 0.9979], ["Ga", 0.1682, 0.3348, 0.0007], ["Ga", 0.3361, 0.6758, 0.9995], ["Ga", 0.3361, 0.1636, 0.9995], ["Ga", 0.4962, 0.4956, 0.9978], ["Ga", 0.6649, 0.8298, 0.9991], ["Ga", 0.51, 0.0031, 0.9995], ["Ga", 0.6701, 0.3334, 0.0], ["Ga", 0.8371, 0.6655, 0.9995], ["Ga", 0.835, 0.1661, 0.0033], ["N", 0.1681, 0.6684, 0.015], ["N", 0.3376, 0.999, 0.0137], ["N", 0.1668, 0.1664, 0.0123], ["N", 0.3333, 0.5024, 0.0126], ["N", 0.5047, 0.8347, 0.0147], ["N", 0.501, 0.3333, 0.0134], ["N", 0.6662, 0.6616, 0.0126], ["N", 0.8336, 0.9968, 0.0137], ["N", 0.672, 0.1706, 0.0152], ["N", 0.8368, 0.5007, 0.0145], ["N", 0.001, 0.834, 0.0136], ["N", 0.0042, 0.3323, 0.0157], ["Ga", 0.1677, 0.668, 0.0572], ["Ga", 0.3342, 0.9997, 0.0563], ["Ga", 0.1664, 0.1662, 0.0562], ["Ga", 0.3339, 0.501, 0.0562], ["Ga", 0.5009, 0.8339, 0.0568], ["Ga", 0.5001, 0.3337, 0.0563], ["Ga", 0.6664, 0.6657, 0.0559], ["Ga", 0.8332, 0.9984, 0.0566], ["Ga", 0.6665, 0.167, 0.0573], ["Ga", 0.8331, 0.5003, 0.0571], ["Ga", 0.0002, 0.8335, 0.0563], ["Ga", 0.0009, 0.3331, 0.058], ["N", 0.0, 0.5, 0.0709], ["N", 0.1667, 0.8333, 0.0709], ["N", 0.0, 0.0, 0.0709], ["N", 0.1667, 0.3333, 0.0709], ["N", 0.3333, 0.6667, 0.0709], ["N", 0.3333, 0.1667, 0.0709], ["N", 0.5, 0.5, 0.0709], ["N", 0.6667, 0.8333, 0.0709], ["N", 0.5, 0.0, 0.0709], ["N", 0.6667, 0.3333, 0.0709], ["N", 0.8333, 0.6667, 0.0709], ["N", 0.8333, 0.1667, 0.0709], ["Ga", 0.0, 0.5, 0.1138], ["Ga", 0.1667, 0.8333, 0.1138], ["Ga", 0.0, 0.0, 0.1138], ["Ga", 0.1667, 0.3333, 0.1138], ["Ga", 0.3333, 0.6667, 0.1138], ["Ga", 0.3333, 0.1667, 0.1138], ["Ga", 0.5, 0.5, 0.1138], ["Ga", 0.6667, 0.8333, 0.1138], ["Ga", 0.5, 0.0, 0.1138], ["Ga", 0.6667, 0.3333, 0.1138], ["Ga", 0.8333, 0.6667, 0.1138], ["Ga", 0.8333, 0.1667, 0.1138], ["N", 0.1667, 0.6667, 0.1278], ["N", 0.3333, 1.0, 0.1278], ["N", 0.1667, 0.1667, 0.1278], ["N", 0.3333, 0.5, 0.1278], ["N", 0.5, 0.8333, 0.1278], ["N", 0.5, 0.3333, 0.1278], ["N", 0.6667, 0.6667, 0.1278], ["N", 0.8333, 1.0, 0.1278], ["N", 0.6667, 0.1667, 0.1278], ["N", 0.8333, 0.5, 0.1278], ["N", 0.0, 0.8333, 0.1278], ["N", 1.0, 0.3333, 0.1278], ["Ga", 0.1667, 0.6667, 0.1707], ["Ga", 0.3333, 1.0, 0.1707], ["Ga", 0.1667, 0.1667, 0.1707], ["Ga", 0.3333, 0.5, 0.1707], ["Ga", 0.5, 0.8333, 0.1707], ["Ga", 0.5, 0.3333, 0.1707], ["Ga", 0.6667, 0.6667, 0.1707], ["Ga", 0.8333, 1.0, 0.1707], ["Ga", 0.6667, 0.1667, 0.1707], ["Ga", 0.8333, 0.5, 0.1707], ["Ga", 0.0, 0.8333, 0.1707], ["Ga", 1.0, 0.3333, 0.1707], ["N", 0.0, 0.5, 0.1847], ["N", 0.1667, 0.8333, 0.1847], ["N", 0.0, 0.0, 0.1847], ["N", 0.1667, 0.3333, 0.1847], ["N", 0.3333, 0.6667, 0.1847], ["N", 0.3333, 0.1667, 0.1847], ["N", 0.5, 0.5, 0.1847], ["N", 0.6667, 0.8333, 0.1847], ["N", 0.5, 0.0, 0.1847], ["N", 0.6667, 0.3333, 0.1847], ["N", 0.8333, 0.6667, 0.1847], ["N", 0.8333, 0.1667, 0.1847], ["Ga", 0.0, 0.5, 0.2276], ["Ga", 0.1667, 0.8333, 0.2276], ["Ga", 0.0, 0.0, 0.2276], ["Ga", 0.1667, 0.3333, 0.2276], ["Ga", 0.3333, 0.6667, 0.2276], ["Ga", 0.3333, 0.1667, 0.2276], ["Ga", 0.5, 0.5, 0.2276], ["Ga", 0.6667, 0.8333, 0.2276], ["Ga", 0.5, 0.0, 0.2276], ["Ga", 0.6667, 0.3333, 0.2276], ["Ga", 0.8333, 0.6667, 0.2276], ["Ga", 0.8333, 0.1667, 0.2276], ["N", 0.1667, 0.6667, 0.2416], ["N", 0.3333, 1.0, 0.2416], ["N", 0.1667, 0.1667, 0.2416], ["N", 0.3333, 0.5, 0.2416], ["N", 0.5, 0.8333, 0.2416], ["N", 0.5, 0.3333, 0.2416], ["N", 0.6667, 0.6667, 0.2416], ["N", 0.8333, 1.0, 0.2416], ["N", 0.6667, 0.1667, 0.2416], ["N", 0.8333, 0.5, 0.2416], ["N", 0.0, 0.8333, 0.2416], ["N", 1.0, 0.3333, 0.2416], ["H", 0.3333, 1.0, 0.2639], ["H", 0.1667, 0.1667, 0.2639], ["H", 0.3333, 0.5, 0.2639], ["H", 0.5, 0.8333, 0.2639], ["H", 0.6667, 0.6667, 0.2639], ["H", 0.6667, 0.1667, 0.2639], ["H", 0.8333, 0.5, 0.2639], ["H", 0.0, 0.8333, 0.2639], ["H", 1.0, 0.3333, 0.2639], ["O", 0.525, 0.1145, 0.8405], ["O", 0.8712, 0.6065, 0.7955], ["Y", 0.6635, 0.649, 0.9334], ["O", 0.4857, 0.9921, 0.6542], ["Y", 0.8612, 0.4888, 0.9328], ["O", 0.8744, 0.1845, 0.9629], ["Y", 0.8564, 0.3585, 0.6859], ["Y", 0.7764, 0.5239, 0.7531], ["Y", 0.8918, 0.3916, 0.8134], ["O", 0.0136, 0.5908, 0.6783], ["O", 0.2251, 0.2869, 0.7624], ["Si", 0.0839, 0.6333, 0.7112], ["O", 0.1838, 0.3543, 0.653], ["O", 0.0046, 0.0146, 0.6577], ["O", 0.04, 0.3709, 0.7862], ["Y", 0.6497, 0.1602, 0.7442], ["Y", 0.0325, 0.9462, 0.7418], ["O", 0.2281, 0.3955, 0.833], ["O", 0.3717, 0.2517, 0.833], ["Y", 0.4333, 0.9166, 0.8169], ["O", 0.9911, 0.1191, 0.9035], ["Y", 0.3288, 0.0891, 0.8681], ["O", 0.0205, 0.4804, 0.7263], ["O", 0.7459, 0.3919, 0.8491], ["O", 0.8733, 0.234, 0.8464], ["O", 0.3817, 0.6079, 0.7665], ["Y", 0.0148, 0.829, 0.9285], ["O", 0.253, 0.729, 0.7116], ["O", 0.7086, 0.368, 0.7164], ["O", 0.0733, 0.1131, 0.8474], ["Y", 0.1868, 0.6783, 0.8719], ["O", 0.2405, 0.8832, 0.8456], ["O", 0.0279, 0.1253, 0.7185], ["O", 0.1976, 0.9894, 0.9077], ["Y", 0.5401, 0.7953, 0.8738], ["O", 0.2099, 0.492, 0.8891], ["O", 0.376, 0.7153, 0.8403], ["O", 0.8608, 0.1993, 0.656], ["O", 0.929, 0.3323, 0.9153], ["Si", 0.7089, 0.7577, 0.7271], ["O", 0.797, 0.6455, 0.656], ["O", 0.2588, 0.7741, 0.7871], ["O", 0.3669, 0.7811, 0.902], ["O", 0.6406, 0.5899, 0.7207], ["O", 0.5439, 0.9871, 0.7758], ["Y", 0.3297, 0.5646, 0.9293], ["Y", 0.8015, 0.004, 0.9317], ["O", 0.346, 0.1915, 0.6535], ["Y", 0.3989, 0.4442, 0.8628], ["O", 0.7163, 0.3198, 0.78], ["Y", 0.3802, 0.0633, 0.6856], ["Y", 0.4773, 0.8311, 0.6811], ["O", 0.3354, 0.1634, 0.9594], ["O", 0.8213, 0.8112, 0.9033], ["O", 0.1466, 0.3421, 0.9537], ["Y", 0.2369, 0.5602, 0.8039], ["Y", 0.6008, 0.4406, 0.6824], ["O", 0.8285, 0.1896, 0.719], ["Y", 0.5812, 0.3454, 0.8154], ["Si", 0.3181, 0.4921, 0.6672], ["O", 0.5822, 0.4822, 0.7785], ["Y", 0.9948, 0.8012, 0.6772], ["O", 0.3372, 0.7061, 0.9606], ["Y", 0.4033, 0.8048, 0.7496], ["Y", 0.1832, 0.196, 0.8071], ["O", 0.8476, 0.6577, 0.9584], ["Y", 0.3657, 0.9236, 0.9349], ["Y", 0.8027, 0.5945, 0.8676], ["O", 0.1744, 0.9948, 0.7056], ["O", 0.5445, 0.0211, 0.9607], ["Y", 0.1731, 0.1607, 0.9297], ["O", 0.3282, 0.6367, 0.6551], ["O", 0.2963, 0.4557, 0.7018], ["O", 0.684, 0.3372, 0.6555], ["O", 0.8483, 0.8469, 0.707], ["O", 0.4746, 0.4869, 0.9567], ["O", 0.6833, 0.3479, 0.9602], ["Y", 0.6881, 0.1867, 0.8729], ["O", 0.9907, 0.6499, 0.8985], ["O", 0.7766, 0.7862, 0.7601], ["Y", 0.8422, 0.0325, 0.6858], ["O", 0.6841, 0.8478, 0.8354], ["O", 0.507, 0.615, 0.8987], ["O", 0.4929, 0.994, 0.7149], ["O", 0.1655, 0.8327, 0.9597], ["Y", 0.2017, 0.1987, 0.6871], ["Y", 0.7169, 0.7044, 0.8069], ["O", 0.0014, 0.7118, 0.7261], ["O", 0.6993, 0.9988, 0.89], ["O", 0.0071, 0.4686, 0.9633], ["O", 0.1911, 0.8739, 0.6549], ["O", 0.1032, 0.9768, 0.7869], ["O", 0.6051, 0.5378, 0.8407], ["O", 0.5976, 0.8096, 0.7204], ["O", 0.6654, 0.8689, 0.6571], ["O", 0.4639, 0.5013, 0.6551], ["O", 0.899, 0.7832, 0.8397], ["Si", 0.9916, 0.3283, 0.9473], ["O", 0.6862, 0.4817, 0.9079], ["Y", 0.8775, 0.9518, 0.8625], ["Y", 0.0753, 0.7853, 0.8102], ["Y", 0.0577, 0.2893, 0.8699], ["O", 0.6748, 0.8212, 0.959], ["O", 0.4166, 0.2822, 0.7085], ["O", 0.4979, 0.1318, 0.902], ["Y", 0.4192, 0.4479, 0.7453], ["Y", 0.5095, 0.2948, 0.9306], ["Y", 0.0523, 0.3126, 0.7425], ["O", 0.0695, 0.5804, 0.8318], ["O", 0.9943, 0.9935, 0.957], ["O", 0.3409, 0.2875, 0.8976]]}, "definitions": "The barrier for holes is the channel's valence edge less the insulator's, and that for electrons is the insulator's conduction edge less the channel's. By our own rule, the glass's valence edge passes over one filled level for every 20 anions, which in oxides usually puts it 0.2 to 0.7 eV under the highest, and with nitrogen can put it further. Its conduction edge passes over up to as many empty levels that are spread over fewer than ten atoms.", "run_times": ["r²SCAN and HSE06 on the channel's crystal (4 atoms): 11 s on 16 vCPUs (Intel Xeon).", "melt, quench and vibrations of the glass with PET-MAD, 6 runs (102 atoms): 940 to 2,115 s each on 4 vCPUs (AMD EPYC, Intel Xeon).", "r²SCAN relaxation of the glass in the DFT code, 6 runs (102 atoms): 167 to 469 s each on 16 vCPUs (AMD EPYC, Intel Xeon).", "levels of the glass in the DFT code, once with HSE06 and twice with dielectric-dependent PBE0, 6 runs (102 atoms): 212 to 444 s each on 16 vCPUs (AMD EPYC, Intel Xeon).", "melt and quench of the insulator on the channel with PET-MAD, 10 runs (279 atoms): 1,203 to 3,308 s each on 16 vCPUs (AMD EPYC).", "r²SCAN relaxation of the stack in the DFT code, 10 runs (369 atoms): 279 to 573 s each on 16 vCPUs (AMD EPYC, Intel Xeon)."]}